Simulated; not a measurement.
{"material": "amorphous Si₆₁Al₃₉ oxynitride with 42% N", "nominal_atomic_percent": {"Al": 15.65, "N": 25.14, "O": 34.72, "Si": 24.48}, "how_its_cells_were_made": "The learned potential PET-MAD-S 1.6 cooled 6 melts of about 100 atoms (starting temperature 3900 to 4200 K) at 85 to 93 K/ps, with its pressure corrected to DFT's, to 45% of their starting temperature, and then to 300 K in a few ps. VASP, in r²SCAN+rVV10 without spin, then relaxed each glass's atoms and volume at 0 K. Springs kept the hot anions from pairing. So fast a quench leaves more disorder than a real glass has, and the composition may really crystallise or unmix.", "cell": "Number 5 of 6. One cell's values scatter about the glass's.", "atoms_in_the_cell": {"Al": 15, "N": 25, "O": 35, "Si": 25}, "structure": {"method": "A learned potential's quench, last relaxed in r²SCAN+rVV10 by our DFT code.", "cubic_cell_side_angstrom": 10.499, "positions_angstrom": {"Al": [[8.53, 8.55, 7.54], [3.11, 2.9, 0.63], [9.75, 4.48, 4.19], [9.74, 5.58, 0.9], [6.5, 7.82, 9.36], [8.57, 6.59, 5.34], [4.99, 4.47, 1.97], [3.66, 10.38, 2.48], [9.69, 3.77, 8.28], [0.57, 6.15, 8.87], [7.49, 5.7, 2.41], [6.51, 0.57, 8.4], [1.58, 2.79, 8.33], [1.04, 2.03, 5.76], [3.5, 5.74, 4.56]], "N": [[4.54, 8.51, 2.97], [2.53, 2.12, 6.96], [10.37, 2.14, 7.74], [6.71, 9.11, 7.97], [2.59, 5.88, 6.21], [5.79, 6.05, 2.05], [9.92, 9.13, 2.87], [8.02, 4.25, 7.75], [9.12, 8.33, 5.61], [1.93, 2.27, 10.01], [10.36, 6.03, 5.51], [7.92, 1.51, 1.7], [7.51, 8.73, 3.31], [4.7, 0.14, 7.74], [9.49, 5.26, 9.6], [5.94, 9.79, 5.32], [4.32, 4.16, 0.27], [8.14, 1.16, 9.25], [7.88, 5.35, 4.19], [6.91, 1.62, 6.88], [5.62, 0.16, 2.43], [5.78, 8.34, 0.44], [0.89, 4.57, 7.9], [1.08, 6.04, 0.65], [2.2, 7.14, 8.95]], "O": [[2.13, 2.13, 4.31], [9.37, 2.95, 3.43], [8.38, 4.4, 1.48], [1.38, 8.63, 0.92], [10.44, 5.25, 2.71], [4.29, 5.57, 8.32], [3.18, 10.34, 5.6], [0.93, 0.66, 1.65], [9.47, 9.97, 7.65], [4.3, 7.92, 7.12], [10.36, 7.43, 7.69], [1.42, 8.41, 5.5], [3.69, 10.15, 0.74], [6.45, 5.7, 9.56], [5.14, 6.2, 4.78], [6.04, 4.04, 5.96], [8.3, 9.53, 0.63], [2.04, 3.81, 2.03], [0.57, 0.38, 5.32], [8.08, 7.23, 8.77], [0.03, 0.38, 9.81], [5.64, 3.34, 8.52], [2.36, 6.15, 3.3], [8.42, 0.32, 4.87], [3.47, 1.85, 2.15], [6.01, 3.12, 2.19], [10.11, 2.68, 0.76], [8.61, 6.96, 1.53], [3.94, 4.12, 3.6], [6.14, 0.46, 10.33], [6.47, 1.8, 4.25], [2.08, 9.78, 3.31], [3.53, 7.04, 0.91], [0.55, 3.75, 5.35], [7.16, 6.5, 6.37]], "Si": [[7.98, 5.56, 8.86], [5.09, 4.63, 9.37], [0.87, 9.61, 2.1], [5.32, 9.22, 6.92], [9.63, 0.8, 8.49], [1.09, 5.05, 6.28], [5.28, 9.93, 0.75], [1.76, 9.89, 4.97], [7.82, 0.59, 0.27], [6.7, 3.27, 7.24], [3.49, 0.83, 6.88], [6.94, 0.79, 5.42], [2.87, 2.93, 3.23], [8.84, 9.39, 4.28], [8.53, 8.57, 1.93], [2.15, 7.33, 0.16], [0.67, 1.5, 0.28], [0.15, 7.64, 6.09], [1.49, 5.42, 2.19], [3.3, 6.68, 7.66], [5.89, 9.28, 3.64], [4.92, 7.43, 1.68], [8.95, 2.86, 1.89], [6.47, 1.68, 2.64], [6.44, 5.46, 5.31]]}}, "density": {"method": "The volume that VASP's r²SCAN+rVV10 gave after the learned potential's quench.", "known_error": "It was 4% from the measured density (root mean square) in 45 oxide glasses and dense films.", "g_per_cm3": 2.89}, "thermal_conductivity": {"method": "Calculated by the harmonic theory of Allen and Feldman, in r²SCAN+rVV10 without spin, by our plane-wave PAW DFT code. That relaxed the cell's atoms again at its volume, to 0.003 eV/Å, and found its force constants by perturbation theory, at 500 eV and Γ. They were interpolated to 4×4×4 wavevectors, with the long-ranged forces of the Born charges. A mode's diffusivity sums its couplings to the others by the heat flux, and we gave that sum's delta function a Gaussian's standard deviation of 1.6 meV, which is four spacings of the lower half of the modes. The modes have Bose–Einstein statistics, and the structure is frozen at every temperature. Anharmonicity, the long free paths of sound waves, any electrons' heat and a film's interfaces are left out.", "known_error": "It usually reads low, and it failed its check on films. For about 55 bulk oxide glasses at room temperature, it gave a median 0.8 of the measured value, and 0.65 to 1.1 for eight in ten. About a quarter of those were measured as diffusivities, which we multiplied by our own heat capacities. For 19 oxide and nitride films the median was 0.8 too, but that range was 0.5 to 1.6, and it predicted the changes between one laboratory's films no better than assuming none. In–Zn and In–Ga–Zn oxides read 0.45 to 0.75, and no oxide of Hf or Zr could be checked. Other temperatures are nearly unchecked, and the cold values can be much lower still, as Si₃N₄'s was at 100 K.", "cautions": ["Some of these results are doubtful; see the notes after them."], "at_300_k_w_per_m_k": 1.18, "along_x_y_and_z_at_300_k_w_per_m_k": [1.17, 1.22, 1.16], "by_temperature_w_per_m_k": {"100 K": 0.49, "150 K": 0.745, "200 K": 0.935, "250 K": 1.08, "300 K": 1.18, "400 K": 1.32, "500 K": 1.41, "600 K": 1.46}, "notes_on_the_results": {"cautions": ["In this cell, halving or doubling the Gaussian changes the value at 100 K by 11%."]}}, "dielectric_response": {"method": "Perturbation theory in r²SCAN+rVV10 by our DFT code, on a shifted 2×2×2 mesh, with the ions' part from the harmonic modes at Γ. One soft mode can dominate that part in a cell.", "known_error": "These weren't themselves checked against measurements. In 356 oxide cells both constants were a median 2% above those of a method in VASP, whose static constant erred by about 25% against measured oxides. That one was 1.6 to 1.8 times too high for five of nine films with much La or Zr, and only 0.4 to 0.6 of the four highest measured constants, those of Nb₂O₅, SrTa₂O₆, LaLuO₃ and a bismuth borate.", "electronic_dielectric_constant": 3.18, "static_dielectric_constant": 7.42, "mean_born_charges_e": {"Al": 2.76, "N": -2.21, "O": -1.88, "Si": 3.19}}, "run_times": ["r²SCAN+rVV10 relaxation, perturbation theory with a field and Allen–Feldman sums in our DFT code (100 atoms): 322 s on 16 vCPUs (AMD EPYC)."]}